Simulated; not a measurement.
{"layers_of": "CO", "formula": "CO", "series": "Only the coverage changes.", "face": "Ni₂Al₃(10-11)", "about": "Part of a network of reactions for the thermal atomic layer deposition of Ni2Al3 on itself. The slab was cut from the crystal at rev-vdW-DF2's lattice (a = 4.023, c = 4.895 Å), and is 8.5 Å thick, with its lowest 56% of atoms held and Al outermost. In rev-vdW-DF2 it had the lowest surface energy of 27 endings of 9 low-index faces that aren't polar, each in its smallest cell, at chemical potentials midway between those of the film's equilibria with its two neighbouring solids. In rev-vdW-DF2's tests of this slab with Cl, CO and an adatom, a finer k-mesh than the energies' moved an energy of adsorption by up to 0.01 eV (0.9%), a wider cell (where the site was the same) by 0.01 eV (0.9%), and more held layers by 0.04 eV (2.9%), where the percentages are of those energies' mean size.", "method": "Plane-wave PAW DFT in our DFT code. rev-vdW-DF2 made the structures and vibrations, from starts that learned potentials proposed, and r²SCAN+rVV10, optB88-vdW and RPBE are single points on those structures. optB88-vdW is close kin to rev-vdW-DF2, so their agreement shows little. RPBE has no dispersion, so it binds large fragments too weakly, to the slab and to each other. A star marks what is adsorbed. Energies are electronic, with no zero-point energy unless they say so. PET-MAD ran with D3 dispersion. The slab is Al60Ni30, with its lowest 50 atoms held, in a cell of 1.21 nm² by 27.5 Å, with a dipole correction. Its k-mesh is 2×2 shifted for structures and 3×3 for energies, which are extrapolated from a Gaussian smearing of 0.2 eV. Each energy had a search for lower electronic states. rev-vdW-DF2's also tested for a magnet, and the other methods have spin only where it found one. Each layer is the lowest that was found with every copy whole and touching the slab, and with no atom of the slab over about 1.8 Å from its site. It has to repeat with the cell, so an order that doesn't fit is missed. Copies may not come within bonding distance, of about 1.25 single bonds, except by metal, Si or B atoms, or as bare P. Nothing here tests a layer against breaking up, or against a compound of the film.", "known_errors": ["Against 9 binding energies of H, O and small molecules on Ru, Rh and Ir, derived from measurements, the mean absolute error was 0.33 eV (29% of the mean size) in rev-vdW-DF2, 0.49 (43%) in r²SCAN+rVV10, 0.33 (29%) in optB88-vdW and 0.29 (25%) in RPBE. In rev-vdW-DF2, all of them were too strong. RPBE's error is mostly that of NH₃ and two alkanes, which it binds too weakly or not at all. In rev-vdW-DF2, 7 differences between them of over 0.2 eV (0.61 on average) were 25% off, and 100% had the right sign. So rev-vdW-DF2 missed our pass mark (0.2 eV and 25%, with differences under 50% off and 85% right in sign). Trends between faces are barely tested. No measured case had a halogen, a precursor or a large ligand, or was on Mo or a compound.", "Against the 7 densest layers seen in vacuum on Ru and Rh, the mean absolute error was 0.10 of a layer (17% of the mean size) in rev-vdW-DF2, 0.14 (23%) in r²SCAN+rVV10, 0.10 (17%) in optB88-vdW and 0.08 (14%) in RPBE. Ours end where one more molecule binds by under 30 kT, partly at assumed temperatures, and Cl's and Br's were 56% and 31% too dense in rev-vdW-DF2, though slow sticking may limit the measured ones. Against 2 measured falls of binding with coverage on Ru, the mean absolute error was 0.18 eV (41% of the mean size) in rev-vdW-DF2, 0.15 (34%) in r²SCAN+rVV10, 0.18 (40%) in optB88-vdW and 0.07 (16%) in RPBE. So rev-vdW-DF2 met our pass mark (20% in the layers, and 0.2 eV and 50% in the falls). No measured case was of a large ligand, or on Mo or a compound.", "For 42 random fragments and faces, a search twice as long from another seed differed by 0.010 eV a copy on average over 216 counts (4% of their mean change with coverage), and 0.24 at worst, where no atom of the slab had moved by over 0.8 Å. Where one had, it was 0.037 eV a copy on average over 69 counts (11% of their mean change with coverage), and 0.23 at worst.", "In 54 random cases with no spin in the narrower cells, VASP's r²SCAN+rVV10 gave the changes in a copy's mean energy with coverage within 0.011 eV of this program's on average (2.4% of their mean size), and 0.05 eV at worst."], "search": "At each count the learned potential PET-MAD began 80 to 96 relaxations, of ordered and random arrangements and of changes to the lowest. Another learned potential also ranked the lowest, with short anneals. DFT relaxed up to 5 of each count, and a lower one may exist.", "reaction": "CO(g) → CO*", "how_to_read": "A further copy's energy is the mean for those added since the row before. Structures have z from the clean slab's highest atom. Only the last listed copy vibrates, with everything else still, and it needn't be a typical one.", "clean_face_in_rev-vdW-DF2": {"sides_Å": [[11.72, 0.0], [-5.55, 10.32]], "repeats_of_its_smallest_cell": 5, "work_function_eV": 3.87, "highest_atoms_Å": "Ni -1.27 9.65 -1.27; Ni 0.83 1.39 -1.27; Ni 2.19 7.58 -1.27; Ni 5.64 5.52 -1.28; Ni 9.09 3.45 -1.27; Ni 6.43 2.92 -1.21; Ni 2.98 4.98 -1.21; Ni 9.88 0.86 -1.21; Ni -3.93 9.11 -1.21; Ni -0.48 7.05 -1.21; Al 5.34 1.11 0.00; Al 1.90 3.17 0.00; Al 3.25 9.36 0.00; Al 6.70 7.30 0.00; Al -1.56 5.23 0.00; Al 7.98 1.59 -0.06; Al 4.53 3.67 -0.06; Al 5.88 9.85 -0.06; Al -2.38 7.78 -0.06; Al 1.07 5.72 -0.06; Al 0.63 8.89 -0.01; Al 2.72 0.63 0.00; Al 4.08 6.82 0.00; Al 7.53 4.76 -0.01; Al -0.73 2.70 -0.01"}, "layers": [{"copies": 1, "per_nm²": 0.8, "each_further_copy_eV": {"rev-vdW-DF2": -1.4, "r²SCAN+rVV10": -1.64, "optB88-vdW": -1.44, "RPBE": -0.75, "range": "0.89 eV, 68% of their mean size (0.24 eV without RPBE)", "signs": "agree"}, "in_rev-vdW-DF2": {"copies_by_their_bonds": {"C to 4 Al; O to 2 Al": 1}, "bonds_to_the_slab_Å": {"C–Al": "1.94 to 2.24", "O–Al": "1.91 to 1.93"}, "mean_bader_charge_e": -2.94, "work_function_eV": 4.08, "largest_move_of_a_slab_atom_Å": 0.2, "the_last_copy's_wavenumbers_cm-1": "263 323 343 388 575 886", "structure_Å": "C 5.23 8.39 0.79; O 3.92 8.08 1.41"}}, {"copies": 5, "per_nm²": 4.1, "each_further_copy_eV": {"rev-vdW-DF2": -1.05, "r²SCAN+rVV10": -1.19, "optB88-vdW": -1.1, "RPBE": -0.35, "range": "0.84 eV, 91% of their mean size (0.14 eV without RPBE)", "signs": "agree"}, "mean_of_all_copies_eV": {"rev-vdW-DF2": -1.12, "r²SCAN+rVV10": -1.28, "optB88-vdW": -1.17, "RPBE": -0.43}, "in_rev-vdW-DF2": {"copies_by_their_bonds": {"C to 4 Al; O to 2 Al": 3, "C to 3 Al; O to 2 Al": 1, "C to 4 Al and 1 Ni; O to 2 Al": 1}, "bonds_to_the_slab_Å": {"C–Al": "1.93 to 2.52", "C–Ni": "2.08", "O–Al": "1.86 to 2.02"}, "to_the_nearest_other_copy_Å": "3.04 to 3.37", "mean_bader_charge_e": -2.8, "work_function_eV": 5.04, "largest_move_of_a_slab_atom_Å": 0.58, "the_last_copy_is_bonded": "C to 4 Al and 1 Ni; O to 2 Al", "the_last_copy's_wavenumbers_cm-1": "315 326 399 449 702 813", "structure_Å": "C 1.97 10.49 0.93; O 0.61 10.18 1.25; C -3.03 6.14 0.69; O -3.14 7.38 1.57; C 0.48 4.20 0.78; O -0.78 3.79 1.40; C 3.77 2.18 0.74; O 2.56 1.72 1.46; C 5.65 6.12 0.57; O 5.85 4.84 1.29"}}, {"copies": 7, "per_nm²": 5.8, "each_further_copy_eV": {"rev-vdW-DF2": -0.9, "r²SCAN+rVV10": -0.93, "optB88-vdW": -0.93, "RPBE": -0.48, "range": "0.45 eV, 56% of their mean size (0.03 eV without RPBE)", "signs": "agree"}, "mean_of_all_copies_eV": {"rev-vdW-DF2": -1.06, "r²SCAN+rVV10": -1.18, "optB88-vdW": -1.1, "RPBE": -0.44}, "in_rev-vdW-DF2": {"copies_by_their_bonds": {"C to 4 Al; O to 2 Al": 3, "C to 1 Al": 2, "C to 4 Al and 1 Ni; O to 2 Al": 2}, "bonds_to_the_slab_Å": {"C–Al": "1.93 to 2.42", "C–Ni": "1.99 to 2.01", "O–Al": "1.86 to 1.95"}, "to_the_nearest_other_copy_Å": "2.99 to 3.80", "mean_bader_charge_e": -2.15, "work_function_eV": 5.0, "largest_move_of_a_slab_atom_Å": 0.54, "the_last_copy_is_bonded": "C to 4 Al; O to 2 Al", "the_last_copy's_wavenumbers_cm-1": "301 327 339 438 691 842", "structure_Å": "C 4.62 4.03 2.04; O 4.52 4.04 3.18; C -3.87 8.62 0.55; O -4.21 9.83 1.38; C -1.23 10.23 0.49; O -0.91 9.02 1.35; C 4.85 8.45 0.66; O 5.02 7.20 1.52; C 0.09 4.51 0.81; O 0.50 3.22 1.35; C 7.55 4.66 1.97; O 7.68 4.71 3.12; C 7.31 0.03 0.67; O 7.16 1.26 1.57"}}, {"copies": 10, "per_nm²": 8.3, "each_further_copy_eV": {"rev-vdW-DF2": -0.46, "r²SCAN+rVV10": -0.4, "optB88-vdW": -0.44, "RPBE": -0.58, "range": "0.18 eV, 38% of their mean size (0.06 eV without RPBE)", "signs": "agree"}, "mean_of_all_copies_eV": {"rev-vdW-DF2": -0.88, "r²SCAN+rVV10": -0.95, "optB88-vdW": -0.9, "RPBE": -0.48}, "in_rev-vdW-DF2": {"copies_by_their_bonds": {"C to 1 Al": 9, "C to 4 Al; O to 2 Al": 1}, "bonds_to_the_slab_Å": {"C–Al": "1.96 to 2.18", "O–Al": "1.92 to 1.97"}, "to_the_nearest_other_copy_Å": "2.73 to 3.14", "mean_bader_charge_e": -0.73, "work_function_eV": 4.87, "largest_move_of_a_slab_atom_Å": 0.33, "the_last_copy_is_bonded": "C to 1 Al", "the_last_copy's_wavenumbers_cm-1": "46 67 291 316 323 1951", "structure_Å": "C 2.81 0.68 2.01; O 2.95 0.82 3.15; C 7.52 4.83 1.99; O 7.59 5.01 3.12; C 1.42 6.28 2.17; O 1.38 6.21 3.31; C 0.37 4.22 0.72; O -0.89 3.94 1.42; C -0.20 -0.46 2.04; O -0.24 -0.60 3.18; C 4.38 6.86 1.99; O 4.59 6.98 3.12; C 4.62 3.68 2.04; O 4.56 3.52 3.18; C 7.95 1.68 2.02; O 7.85 1.57 3.16; C 0.52 9.19 1.99; O 0.53 9.43 3.13; C -2.40 7.82 2.05; O -2.50 7.69 3.19"}}, {"copies": 12, "per_nm²": 9.9, "each_further_copy_eV": {"rev-vdW-DF2": -0.66, "r²SCAN+rVV10": -0.71, "optB88-vdW": -0.69, "RPBE": 0.01, "range": "0.72 eV, 139% of their mean size (0.05 eV without RPBE)", "signs": "too near zero to tell"}, "mean_of_all_copies_eV": {"rev-vdW-DF2": -0.84, "r²SCAN+rVV10": -0.91, "optB88-vdW": -0.87, "RPBE": -0.4}, "in_rev-vdW-DF2": {"copies_by_their_bonds": {"C to 1 Al": 11, "C to 4 Al; O to 2 Al": 1}, "bonds_to_the_slab_Å": {"C–Al": "1.96 to 2.19", "O–Al": "1.92 to 1.98"}, "to_the_nearest_other_copy_Å": "2.75 to 3.02", "mean_bader_charge_e": -0.7, "work_function_eV": 5.12, "largest_move_of_a_slab_atom_Å": 0.33, "the_last_copy_is_bonded": "C to 1 Al", "the_last_copy's_wavenumbers_cm-1": "57 103 301 312 318 1944", "structure_Å": "C 4.76 3.43 1.99; O 4.80 3.18 3.11; C -2.12 7.75 2.03; O -2.09 7.57 3.16; C 3.97 6.27 2.03; O 4.02 6.19 3.18; C 0.37 4.22 0.71; O -0.89 3.94 1.41; C -0.07 0.35 1.98; O -0.14 0.58 3.11; C 3.40 9.21 1.95; O 3.47 9.18 3.11; C 1.12 6.44 2.13; O 0.93 6.44 3.27; C 2.91 0.61 1.99; O 3.09 0.72 3.12; C 0.42 9.38 1.93; O 0.39 9.66 3.05; C 7.90 1.78 2.00; O 7.77 1.70 3.14; C 6.57 7.57 1.94; O 6.54 7.73 3.09; C 7.66 4.74 1.98; O 7.80 4.86 3.11"}}, {"copies": 15, "per_nm²": 12.4, "each_further_copy_eV": {"rev-vdW-DF2": -0.37, "r²SCAN+rVV10": -0.4, "optB88-vdW": -0.4, "RPBE": 0.35, "range": "0.75 eV, 197% of their mean size (0.03 eV without RPBE)", "signs": "differ, but only by RPBE's"}, "mean_of_all_copies_eV": {"rev-vdW-DF2": -0.75, "r²SCAN+rVV10": -0.81, "optB88-vdW": -0.77, "RPBE": -0.25}, "in_rev-vdW-DF2": {"copies_by_their_bonds": {"C to 1 Al": 15}, "bonds_to_the_slab_Å": {"C–Al": "1.98 to 1.99"}, "to_the_nearest_other_copy_Å": "2.76 to 2.83", "mean_bader_charge_e": -0.52, "work_function_eV": 5.45, "largest_move_of_a_slab_atom_Å": 0.22, "the_last_copy's_wavenumbers_cm-1": "151 153 316 318 346 1931", "structure_Å": "C -0.10 -0.19 2.03; O -0.14 -0.26 3.18; C 4.70 3.94 2.03; O 4.65 3.87 3.18; C -2.20 8.08 2.03; O -2.24 8.00 3.18; C 8.15 1.87 2.03; O 8.11 1.80 3.18; C 1.25 6.01 2.03; O 1.20 5.94 3.18; C 6.71 7.29 1.93; O 6.73 7.32 3.08; C 5.35 1.11 1.92; O 5.37 1.14 3.08; C -1.56 5.24 1.93; O -1.54 5.27 3.08; C 8.81 -0.96 1.92; O 8.83 -0.93 3.08; C 1.89 3.18 1.93; O 1.90 3.21 3.08; C 0.50 8.67 2.02; O 0.53 8.73 3.17; C -0.87 2.48 2.02; O -0.84 2.53 3.17; C 3.95 6.60 2.02; O 3.98 6.65 3.17; C 2.59 0.42 2.01; O 2.62 0.47 3.17; C 7.40 4.53 2.02; O 7.43 4.58 3.17"}}, {"copies": 16, "per_nm²": 13.2, "each_further_copy_eV": {"rev-vdW-DF2": 0.59, "r²SCAN+rVV10": 0.41, "optB88-vdW": 0.52, "RPBE": 1.75, "range": "1.34 eV, 164% of their mean size (0.18 eV without RPBE)", "signs": "agree"}, "mean_of_all_copies_eV": {"rev-vdW-DF2": -0.66, "r²SCAN+rVV10": -0.73, "optB88-vdW": -0.69, "RPBE": -0.13}, "in_rev-vdW-DF2": {"copies_by_their_bonds": {"C to 1 Al": 14, "C to 4 Al; O to 1 Al": 1, "C to 3 Al and 1 Ni; O to 2 Al": 1}, "bonds_to_the_slab_Å": {"C–Al": "1.93 to 2.32", "C–Ni": "1.96", "O–Al": "1.88 to 1.92"}, "to_the_nearest_other_copy_Å": "2.39 to 2.89", "mean_bader_charge_e": -0.72, "work_function_eV": 5.29, "largest_move_of_a_slab_atom_Å": 0.71, "the_last_copy_is_bonded": "C to 1 Al", "the_last_copy's_wavenumbers_cm-1": "48 63 221 291 322 2027", "structure_Å": "C 10.36 2.14 2.12; O 10.43 2.00 3.26; C -2.48 10.40 2.39; O -2.64 10.44 3.51; C -0.98 4.92 1.76; O -0.81 4.83 2.91; C 3.81 2.14 0.76; O 4.78 1.60 1.67; C 5.73 9.47 2.20; O 5.68 9.34 3.34; C 5.16 4.02 2.11; O 5.25 4.08 3.25; C 1.34 6.52 2.01; O 1.25 6.62 3.16; C 4.03 6.66 2.02; O 4.10 6.72 3.17; C 0.27 9.16 1.92; O 0.21 9.40 3.05; C 7.95 4.44 1.93; O 8.14 4.46 3.07; C 7.63 1.70 1.93; O 7.33 1.62 3.04; C -2.06 7.62 1.99; O -2.01 7.38 3.12; C 6.85 7.01 1.91; O 6.91 6.91 3.06; C 3.01 9.32 1.93; O 2.93 9.32 3.08; C 0.87 2.13 0.35; O 0.99 0.94 1.21; C 2.16 3.63 2.60; O 2.07 3.44 3.72"}}, {"copies": 17, "per_nm²": 14.1, "mean_of_all_copies_eV": {"rev-vdW-DF2": -0.56, "r²SCAN+rVV10": -0.63, "optB88-vdW": -0.6, "RPBE": 0.01}, "in_rev-vdW-DF2": {"copies_by_their_bonds": {"C to 1 Al": 13, "C to 4 Al; O to 1 Al": 1, "C to 3 Al and 1 Ni; O to 1 Al": 1, "C to 2 Al and 1 Ni; O to 2 Al": 1, "C to 4 Al and 1 Ni; O to 2 Al": 1}, "bonds_to_the_slab_Å": {"C–Al": "1.91 to 2.34", "C–Ni": "1.92 to 1.98", "O–Al": "1.81 to 1.93"}, "to_the_nearest_other_copy_Å": "2.24 to 2.86", "mean_bader_charge_e": -0.91, "work_function_eV": 5.13, "largest_move_of_a_slab_atom_Å": 1.46, "the_last_copy_is_bonded": "C to 4 Al and 1 Ni; O to 2 Al", "the_last_copy's_wavenumbers_cm-1": "274 307 496 536 638 715", "structure_Å": "C 2.72 9.30 1.75; O 2.44 9.33 2.87; C -2.00 7.77 2.31; O -1.78 7.70 3.42; C 1.14 6.76 1.86; O 0.96 7.01 2.97; C 3.50 0.81 3.42; O 3.68 1.04 4.52; C 7.84 1.79 1.95; O 7.56 1.68 3.07; C 3.80 2.32 1.14; O 4.92 2.03 1.98; C -4.09 8.71 0.66; O -3.65 9.24 1.89; C 3.82 6.78 2.06; O 3.79 6.91 3.21; C -1.10 5.01 1.76; O -0.91 4.98 2.90; C 5.12 4.24 2.27; O 5.11 4.40 3.41; C 5.52 9.65 2.28; O 5.24 9.50 3.38; C 0.97 2.22 0.28; O 1.06 1.10 1.19; C 2.03 4.01 2.63; O 1.99 4.06 3.77; C 6.58 6.79 2.26; O 6.79 7.01 3.37; C 10.49 2.29 2.07; O 10.63 2.23 3.21; C 7.89 4.44 2.04; O 8.10 4.49 3.17; C -1.30 9.85 0.47; O 0.07 9.90 1.17"}}], "denser_layers": "With 18 copies DFT's relaxations left no such layer: a copy rose out of contact with the slab (3 starts); two copies came within bonding distance (3 starts). Beyond 15 in the cell further copies are unbound against CO(g) in every method, so those rows are forced packings. A real layer may saturate well before that, or take up more by rebuilding the face further.", "unevenness": "In rev-vdW-DF2 these counts lie above patches of a thinner and a denser layer: 10 (0.23 eV a cell). Either the copies gather into islands, or the denser layer rebuilds the face, or the cell or the search missed a lower arrangement.", "whether_the_methods_agree_on_further_copies": {"margin_eV": 0.05, "on_each_member's_sign": {"agree": 5, "disagree": 1, "too_close_to_tell": 1}, "on_each_pair's_order": {"agree": 16, "disagree": 4, "too_close_to_tell": 1}}, "doubts": ["Some of these results are doubtful; see the notes after them."], "notes_on_the_results": {"doubts": ["With 17 in the cell, atoms of the slab move by up to 1.5 Å, which the listed structures don't show. So those energies include a lifting of atoms or a rebuilding of the face, which wasn't searched for itself. They can lie several eV a cell above the lowest, so no further copy's energy is listed between such a row and the next."]}, "run_times": ["a search for a fragment's layers with the learned potential PET-MAD (130 atoms): 5,922 s on 16 vCPUs (AMD EPYC).", "anneals by molecular dynamics, and relaxations with a learned potential, and not DFT, 10 runs (92 to 128 atoms): 112 to 162 s each on one shared H100.", "relaxations with a learned potential, and not DFT, 10 runs (92 to 128 atoms): 1 to 9 s each on one shared H100.", "rev-vdW-DF2 relaxation of a slab in our DFT code, 44 runs (90 to 128 atoms): 31 to 1,175 s each on 16 vCPUs (AMD EPYC, Intel Xeon).", "rev-vdW-DF2 single point on a slab in our DFT code, with a search for lower electronic states, 10 runs (90 to 124 atoms): 22 to 1,451 s each on 16 vCPUs (AMD EPYC, Intel Xeon).", "r²SCAN+rVV10 single point on a slab in our DFT code, with a search for lower electronic states, 9 runs (90 to 124 atoms): 146 to 320 s each on 16 vCPUs (AMD EPYC, Intel Xeon).", "optB88-vdW single point on a slab in our DFT code, with a search for lower electronic states, 9 runs (90 to 124 atoms): 51 to 125 s each on 16 vCPUs (AMD EPYC, Intel Xeon).", "RPBE single point on a slab in our DFT code, with a search for lower electronic states, 9 runs (90 to 124 atoms): 39 to 205 s each on 16 vCPUs (AMD EPYC, Intel Xeon).", "rev-vdW-DF2 force constants of an adsorbate by finite differences in our DFT code, 8 runs (92 to 124 atoms): 215 to 627 s each on 16 vCPUs (AMD EPYC, Intel Xeon)."]}